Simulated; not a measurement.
{"step": "CH2CHC* → CHCHC* + H*", "face": "Ru(0001)", "about": "Part of a network of reactions for the thermal atomic layer deposition of Ru on itself. The slab was cut from the crystal at rev-vdW-DF2's lattice (a = 2.711, c = 4.276 Å), and is 6.4 Å thick, with its lowest 50% of atoms held. In rev-vdW-DF2's tests of this slab with Cl, CO and an adatom, a finer k-mesh than the energies' moved an energy of adsorption by up to 0.01 eV (0.5%), a wider cell (where the site was the same) by 0.01 eV (0.6%), and more held layers by 0.07 eV (3.3%), where the percentages are of those energies' mean size.", "method": "Plane-wave PAW DFT in our DFT code. rev-vdW-DF2 made the structures and vibrations, from starts that learned potentials proposed, and r²SCAN+rVV10, optB88-vdW and RPBE are single points on those structures. optB88-vdW is close kin to rev-vdW-DF2, so their agreement shows little, and RPBE has no dispersion, so it binds large fragments too weakly. A star marks what is adsorbed. Each fragment is alone in its cell on a clean face, where a film that grows is crowded and rough. Energies are electronic, with no zero-point energy unless they say so. The slab is Ru64, with its lowest 32 atoms held, in a cell of 1.02 nm² by 25 Å, with a dipole correction. Its k-mesh is 2×2 shifted for structures and 3×3 shifted for energies, which are extrapolated from a Gaussian smearing of 0.2 eV. Each energy had a search for lower electronic states. rev-vdW-DF2's also tested for a magnet, and the other methods have spin only where it found one. Wavenumbers are with the slab held still, so by the reduced mass the stretch of a bond to one of its atoms is too low, by up to about half where that atom is much the lighter. Reactants and products are each at their lowest found, and apart, from runs that aren't among those timed here. Atoms count as bonded within 1.22 times the sum of their covalent radii plus 0.1 Å, and hollows of different stacking aren't told apart.", "search": "The learned potential PET-MAD began 18 scans and 40 guesses with the bonds half made, and refined the lowest, which it also tried at 24 other places. Another learned potential climbed from 32 copies of the lowest tops. DFT tried 1 of the lowest paths, and a lower one may exist. Moves between sites and conformers are taken to be faster than the step. One calculator jumped between all these structures, which is the likely cause of any warning on its trajectory's energy.", "known_errors": ["Against 15 barriers of small molecules on Ru, Rh, Ir and NiAl, derived from measurements (three are those of functionals that match molecular beams, one of them RPBE), the mean absolute error was 0.41 eV (46% of the mean size) in rev-vdW-DF2, 0.50 (55%) in r²SCAN+rVV10, 0.35 (39%) in optB88-vdW and 0.16 (18%) in RPBE. On average rev-vdW-DF2 put the 7 from the gas 0.56 eV (77%) too low, the 5 splittings on the surface 0.29 eV (31%) too low and the 3 recombinations 0.28 eV (22%) too high. In rev-vdW-DF2, 29 differences between them of over 0.2 eV (0.87 on average) were 58% off, and 86% had the right sign. So rev-vdW-DF2 missed our pass mark (0.2 eV and 25%, with differences under 50% off and 85% right in sign). RPBE met it. Trends between faces are barely tested. No measured case had a halogen, a precursor or a large ligand, or was on Mo or a silicide.", "A random 162 steps were searched again on PET-MAD alone, about three times as hard and from another seed. In rev-vdW-DF2 its top was over 0.1 eV lower (about 14% of a typical barrier) in 24, and that much higher in 11. Only 10 of the lower ones were converged saddles that lead to the products, and those were at most 0.5 eV lower.", "As a test of the program alone, VASP made r²SCAN+rVV10 single points on the same structures for 1099 steps of smaller fragments without spin. Its barriers differed from our DFT code's by a mean 0.004 eV (0.6% of their mean size), and by at most 0.03."], "outcome": "The top is a saddle that was converged on DFT's forces, with a negative curvature along its mode. DFT relaxations from its two sides gave the structures before and after it. Those could stop at 0.05 eV/Å, so either may be a shelf and no true minimum.", "top_above_the_reactants_eV": {"rev-vdW-DF2": 0.33, "r²SCAN+rVV10": 0.33, "optB88-vdW": 0.38, "RPBE": 0.38, "range": "0.05 eV, 14% of their mean size (0.05 eV without RPBE)"}, "reaction_energy_eV": {"rev-vdW-DF2": -0.23, "r²SCAN+rVV10": -0.26, "optB88-vdW": -0.18, "RPBE": -0.17, "range": "0.09 eV, 43% of their mean size (0.08 eV without RPBE)", "signs": "agree"}, "rates": {"about": "By transition-state theory, at kT/h over the highest in free energy of the top and the two sides, with no tunnelling, diffusion or count of equivalent paths. Where two fragments meet, a constant is per site, and is to be multiplied by both coverages. The adsorbate's atoms vibrate harmonically on a rigid slab, with imaginary modes and those under 50 cm⁻¹ raised to that, which understates the entropy of what is loosely bound.", "°C": [200, 300, 400], "forward": {"rev-vdW-DF2_zero_point_change_to_the_top_eV": -0.13, "rev-vdW-DF2_prefactor_over_the_top_at_300_°C_per_s": "7.0e+12", "log10_rate_constant_per_s": {"rev-vdW-DF2": [10.7, 11.1, 11.4], "r²SCAN+rVV10": [10.7, 11.1, 11.4], "optB88-vdW": [10.1, 10.7, 11.0], "RPBE": [10.1, 10.7, 11.1], "range": [0.6, 0.4, 0.4], "range_without_RPBE": [0.6, 0.4, 0.4]}}, "backward": {"rev-vdW-DF2_zero_point_change_to_the_top_eV": -0.01, "rev-vdW-DF2_prefactor_over_the_top_at_300_°C_per_s": "1.1e+13", "log10_rate_constant_per_s": {"rev-vdW-DF2": [7.1, 8.2, 8.9], "r²SCAN+rVV10": [6.8, 7.9, 8.7], "optB88-vdW": [7.1, 8.2, 8.9], "RPBE": [7.2, 8.3, 9.0], "range": [0.4, 0.4, 0.3], "range_without_RPBE": [0.3, 0.3, 0.2]}}}, "in_rev-vdW-DF2": {"apart": {"CH2CHC*": "C to 3 Ru; C to 1 Ru; C to 2 Ru", "CHCHC*": "C to 3 Ru; C to 1 Ru; C to 2 Ru", "H*": "H to 3 Ru"}, "along_the_path": {"before": {"eV_against_the_top_on_the_structures_mesh": -0.33, "parting_C4–H6_Å": 1.14, "bonded": "C to 3 Ru; C to 1 Ru; C to 2 Ru"}, "top": {"eV_against_the_top_on_the_structures_mesh": 0.0, "parting_C4–H6_Å": 1.59, "bonded": "C to 3 Ru; C to 1 Ru; C to 2 Ru; H to 1 Ru"}, "after": {"eV_against_the_top_on_the_structures_mesh": -0.55, "parting_C4–H6_Å": 2.91, "bonded": "C to 3 Ru; C to 1 Ru; C to 2 Ru; H to 3 Ru"}}, "at_the_top": {"bonds_to_the_slab_Å": {"C1–Ru(s)": [1.99, 2.01, 2.11], "C2–Ru(s)": [2.19], "C4–Ru(s)": [2.1, 2.23], "H6–Ru(s)": [1.67]}, "own_bonds_Å": {"C1–C2": 1.44, "C2–H3": 1.1, "C2–C4": 1.44, "C4–H5": 1.1}, "bader_charge_e": -0.77, "bader_charges_e": {"C1": -0.51, "C2": -0.07, "H3": 0.07, "C4": -0.28, "H5": 0.05, "H6": -0.03}, "work_function_eV": {"clean": 5.3, "with_it": 4.86}, "d_band_centre_of_the_bonded_atoms_when_clean_eV": -1.46, "largest_move_of_a_slab_atom_Å": 0.14, "wavenumbers_cm-1": "820i 211 278 342 442 460 487 504 652 799 896 1027 1128 1164 1281 1803 2946 3031", "structure_Å": "C1 0.00 0.00 1.25; C2 0.28 1.11 2.12; H3 -0.38 1.38 2.95; C4 1.36 1.98 1.73; H5 1.50 2.87 2.37; H6 2.77 1.25 1.75; Ru(s) 1.38 -0.78 0.04; Ru(s) -0.09 1.74 0.05; Ru(s) -1.48 -0.73 0.10; Ru(s) 2.67 1.64 0.13"}}, "run_times": ["a search for a fragment's poses with the learned potential PET-MAD (70 atoms): 176 s on 16 vCPUs (AMD EPYC).", "a search for a step's saddles with the learned potential PET-MAD (70 atoms): 540 s on 16 vCPUs (AMD EPYC).", "rev-vdW-DF2 search for a saddle and its ends in our DFT code, with the learned potential PET-MAD choosing the steps (70 atoms): 269 s on 16 vCPUs (AMD EPYC).", "rev-vdW-DF2 relaxation of a slab in our DFT code (64 atoms): 29 s on 16 vCPUs (AMD EPYC).", "rev-vdW-DF2 single point on a slab in our DFT code, with a search for lower electronic states, 3 runs (64 to 70 atoms): 18 to 319 s each on 16 vCPUs (AMD EPYC).", "r²SCAN+rVV10 single point on a slab in our DFT code, with a search for lower electronic states, 2 runs (64 to 70 atoms): 115 to 138 s each on 16 vCPUs (AMD EPYC).", "optB88-vdW single point on a slab in our DFT code, with a search for lower electronic states, 2 runs (64 to 70 atoms): 35 to 42 s each on 16 vCPUs (AMD EPYC).", "RPBE single point on a slab in our DFT code, with a search for lower electronic states, 2 runs (64 to 70 atoms): 31 to 43 s each on 16 vCPUs (AMD EPYC).", "searches for saddles and their ends with a learned potential, and not DFT (70 atoms): 27 s on one shared H100.", "rev-vdW-DF2 force constants of an adsorbate by finite differences in our DFT code (70 atoms): 430 s on 16 vCPUs (AMD EPYC)."]}